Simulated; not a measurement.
{"formula": "OsSe2Cl12", "space_group": "Fdd2", "property": "orbital make-up of the electronic states", "method": {"name": "r²SCAN+rVV10, with Löwdin's projections of the states", "program": "our DFT code", "known_error": "In our tests on 61 crystals, our DFT code and VASP agreed within 0.05 eV on a centre and 1 point on a share nine times in ten, but another choice of orbitals often changes a share by 10 to 60% of itself, and typically moves a centre by 0.1 eV, or by 0.3 for an early metal's d and 0.7 for a metal's p."}, "notes": ["Our DFT code projects the states on free atoms' orbitals, made orthogonal by Löwdin's method, and our own script averages over energy, so counts and shares are approximate.", "A shell's centre is the mean energy of the middle 80% of its filled states, over all its element's atoms, and its marks are the means around their 10% and 90% points. Its count includes its share of the bonds, so a formally empty shell has one too.", "Energies are from the valence-band top, and states are counted down to −12 eV, or −17 for Se 4p and Cl 3p. A shell may have gaps between its marks, so its centre is a mean and needn't be a level. Weight in a distant band can pull a mark far out, and the centre too.", "The shares of the highest filled and the lowest empty state are means over any states that are degenerate with them. Those within 0.3 eV can differ, since a flatter band nearby can outweigh that state.", "The rest of the states lies in shells that aren't named, such as most elements' outer s, or in no orbital, as between the atoms. Most metals' empty p shells aren't projected on, so their neighbours' counts and shares take in part of that weight.", "These states are calculated without spin–orbit coupling, which would split Os 5d and Se 4p.", "The remaining notes are on the crystal's structure and ground state.", "Only estimates put some other structures of this formula higher, so one may still be lower. They rest on stored DFT results in our DFT code's r²SCAN+D3, shifted by a fit to the scale of our DFT code's r²SCAN+rVV10. Only the shift depends on structures that a learned potential relaxed.", "Without a U, the gap in r²SCAN+rVV10 of a compound with moments on an open d shell can be several times too narrow.", "The magnetic orders were compared without spin–orbit coupling, which is strong on Os, and can change which is lowest.", "r²SCAN+rVV10 can choose the wrong magnetic order, or give one to a crystal that really has none."], "values": {"filled_shells": {"Os 5d": {"electrons_per_atom": 6.0, "centre_eV": -3.53, "lower_mark_eV": -5.6, "upper_mark_eV": -0.3}, "Se 4p": {"electrons_per_atom": 3.0, "centre_eV": null, "lower_mark_eV": null, "upper_mark_eV": -4.8}, "Cl 3p": {"electrons_per_atom": 5.2, "centre_eV": -3.39, "lower_mark_eV": -6.2, "upper_mark_eV": -1.9}}, "shares_within_0.3_eV_of_the_valence_band_top_percent": {"Os 5d": 57, "Cl 3p": 37, "Se 4p": 3, "the rest": 3}, "shares_within_0.3_eV_of_the_conduction_band_bottom_percent": {"Os 5d": 64, "Cl 3p": 31, "Se 4p": 3, "the rest": 3}, "shares_of_the_highest_filled_state_percent": {"Os 5d": 57, "Cl 3p": 38, "Se 4p": 2, "the rest": 3}, "shares_of_the_lowest_empty_state_percent": {"Os 5d": 61, "Cl 3p": 30, "Se 4p": 5, "the rest": 4}}, "structure": {"cell": {"a": 11.459, "b": 12.458, "c": 21.065}, "sites": [["Os", "8a", 0, 0, 0], ["Se", "16b", 0.0085, 0.2212, 0.5829], ["Cl", "16b", 0.1165, 0.165, 0.5038], ["Cl", "16b", 0.1177, 0.4257, 0.5791], ["Cl", "16b", 0.1174, 0.1542, 0.0001], ["Cl", "16b", 0.1177, 0.42, 0.4238], ["Cl", "16b", 0.1231, 0.1606, 0.6591], ["Cl", "16b", 0.1214, 0.4063, 0.0792]], "relaxed_in": "r²SCAN+rVV10", "starting_structure": "a calculated one from the Materials Project"}, "ground_state": {"method": "r²SCAN+rVV10", "program": "our DFT code", "energy_above_hull_meV_per_atom": 0, "magnetic_order": "antiferromagnetic"}, "notes_on_the_results": {"notes": ["Part of Se 4p lies far down, among the s bands, which pull its lower mark down to −15.5 eV, and can pull its centre too, which comes out at −7.42 eV, so neither is given as a value."]}, "run_times": {"this_property": ["Our DFT code, r²SCAN+rVV10 single point with density of states (30 atoms, 4×4×4 k-mesh, 7×7×7 k-mesh for the density of states, spin-polarised): 11 min on 16 vCPUs (AMD EPYC)."]}}